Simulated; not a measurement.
{"series": "The resistivity of foreign atoms on the Si site of TiSi2", "what_changes": "the foreign element", "about": "These values are gathered from the members' own records, and the series may have further members that aren't given here. A pair of members is compared in the methods that have both. The methods disagree on it if two put it in opposite orders, each by more than any stated margin, and it's otherwise too close to tell if one is within that margin. Signs are counted likewise. A percentage is null where the mean size is within the margin. Agreement between methods doesn't show that they're right.", "quantities": [{"quantity": "the added resistivity in the dilute limit, in µΩ·cm per at.%, as a mean over directions", "methods_and_checks": ["The cold residual resistivity of a lone relaxed defect, by plane-wave PAW DFT, with no spin–orbit coupling. This method passed its lab check on elemental metals. The main method differed from the measured residual resistivities of 67 solutes and vacancies, in 12 elemental metals, by 30% on average, where our limit for passing is 35%. The 6 vacancies were off by a factor of 1.6 on average (5 too high), and the 12 solutes in cobalt by a factor of 1.6 on average (11 too low). The worst was a magnetic solute, too low by a factor of 4.9 in r²SCAN, but within a quarter in three other functionals. The main method differed from 6 less certain values, among them Ru's only two, by a factor of 2.3 on average. We found no measurement for Rh, Ir or a compound."], "members": [{"member": "H bound to a vacancy on the Si site", "r²SCAN": 27.3, "PBEsol": 27.0, "RPBE": 26.9, "LAK": 27.0}, {"member": "B", "note": "Another form lies within 0.04 eV, and may be the real one.", "r²SCAN": 1.39, "PBEsol": 1.35, "RPBE": 1.37, "LAK": 1.37}, {"member": "C", "note": "In r²SCAN it's only metastable, since the same atoms are 0.18 eV lower as a pair: C bound to a vacancy on the Si site. But that pair is the higher in PBEsol. Another form lies within 0.04 eV, and may be the real one.", "r²SCAN": 7.78, "PBEsol": 7.46, "RPBE": 7.66, "LAK": 7.72}, {"member": "N bound to a vacancy on the Si site", "r²SCAN": 28.3, "PBEsol": 28.2, "RPBE": 28.0, "LAK": 28.2}, {"member": "O bound to a vacancy on the Si site", "r²SCAN": 31.3, "PBEsol": 30.6, "RPBE": 30.7, "LAK": 31.2}, {"member": "F", "r²SCAN": 26.7, "PBEsol": 26.8, "RPBE": 26.9, "LAK": 27.0}, {"member": "Mg", "r²SCAN": 13.3, "PBEsol": 13.2, "RPBE": 13.4, "LAK": 13.1}, {"member": "Al", "r²SCAN": 2.77, "PBEsol": 2.74, "RPBE": 2.86, "LAK": 2.75}, {"member": "P", "r²SCAN": 1.62, "PBEsol": 1.55, "RPBE": 1.65, "LAK": 1.65}, {"member": "S", "r²SCAN": 5.13, "PBEsol": 4.79, "RPBE": 5.17, "LAK": 5.31}, {"member": "Cl", "r²SCAN": 10.2, "PBEsol": 9.3, "RPBE": 10.1, "LAK": 10.7}, {"member": "Ar", "r²SCAN": 17.7, "PBEsol": 16.6, "RPBE": 17.7, "LAK": 18.3}, {"member": "V", "r²SCAN": 25.6, "PBEsol": 27.2, "RPBE": 26.8, "LAK": 24.2}, {"member": "Cr", "note": "It has a moment only in r²SCAN and RPBE, and r²SCAN tends to overstate metals' moments.", "r²SCAN": 28.2, "PBEsol": 31.7, "RPBE": 31.8}, {"member": "Mn", "note": "The functionals differ widely here. A magnetic defect's scattering depends on how near each puts its spin-split levels to the Fermi level, so the first one's value is no surer than the others'.", "r²SCAN": 22.5, "PBEsol": 30.6, "RPBE": 27.3}, {"member": "Fe", "r²SCAN": 21.2, "PBEsol": 27.8, "RPBE": 25.1}, {"member": "Co", "note": "It has a moment only in r²SCAN and RPBE, and r²SCAN tends to overstate metals' moments.", "r²SCAN": 20.2, "PBEsol": 35.0, "RPBE": 27.5}, {"member": "Ni", "r²SCAN": 26.1, "PBEsol": 26.3, "RPBE": 26.0, "LAK": 25.7}, {"member": "Zn", "r²SCAN": 7.95, "PBEsol": 7.73, "RPBE": 8.12, "LAK": 7.96}, {"member": "Ga", "r²SCAN": 2.39, "PBEsol": 2.32, "RPBE": 2.47, "LAK": 2.37}, {"member": "Ge", "r²SCAN": 0.288, "PBEsol": 0.281, "RPBE": 0.278, "LAK": 0.261}, {"member": "Zr", "note": "In r²SCAN it lies 0.2 eV above two separate defects, Zr on the Ti site and Ti on the Si site, so it's probably only metastable against parting into those.", "r²SCAN": 33.4, "PBEsol": 33.8, "RPBE": 33.4, "LAK": 32.7}, {"member": "Nb", "note": "In r²SCAN it lies 0.7 eV above two separate defects, Nb on the Ti site and Ti on the Si site, so it's probably only metastable against parting into those.", "r²SCAN": 29.9, "PBEsol": 30.6, "RPBE": 30.2, "LAK": 29.1}, {"member": "Mo", "note": "In r²SCAN it lies 0.7 eV above two separate defects, Mo on the Ti site and Ti on the Si site, so it's probably only metastable against parting into those.", "r²SCAN": 29.1, "PBEsol": 29.8, "RPBE": 29.6, "LAK": 28.2}, {"member": "Ru", "r²SCAN": 30.9, "PBEsol": 31.0, "RPBE": 31.3, "LAK": 30.4}, {"member": "Rh", "r²SCAN": 37.6, "PBEsol": 37.8, "RPBE": 37.4, "LAK": 37.2}, {"member": "Pd", "r²SCAN": 31.2, "PBEsol": 31.5, "RPBE": 30.9, "LAK": 30.8}, {"member": "Ag", "r²SCAN": 21.6, "PBEsol": 21.5, "RPBE": 21.4, "LAK": 21.7}, {"member": "In", "r²SCAN": 5.94, "PBEsol": 5.79, "RPBE": 5.98, "LAK": 6.05}, {"member": "Sn", "r²SCAN": 2.07, "PBEsol": 2.04, "RPBE": 2.07, "LAK": 2.04}, {"member": "Sb", "r²SCAN": 1.37, "PBEsol": 1.37, "RPBE": 1.38, "LAK": 1.29}, {"member": "Hf", "r²SCAN": 30.9, "PBEsol": 31.9, "RPBE": 30.9, "LAK": 29.3}, {"member": "Ta", "note": "In r²SCAN it lies 0.6 eV above two separate defects, Ta on the Ti site and Ti on the Si site, so it's probably only metastable against parting into those.", "r²SCAN": 28.8, "PBEsol": 29.8, "RPBE": 29.2, "LAK": 27.4}, {"member": "W", "note": "In r²SCAN it lies 0.6 eV above two separate defects, W on the Ti site and Ti on the Si site, so it's probably only metastable against parting into those.", "r²SCAN": 27.1, "PBEsol": 28.1, "RPBE": 27.7, "LAK": 25.5}, {"member": "Re", "note": "In r²SCAN it lies 0.4 eV above two separate defects, Re on the Ti site and Ti on the Si site, so it's probably only metastable against parting into those.", "r²SCAN": 27.7, "PBEsol": 28.2, "RPBE": 28.2, "LAK": 26.5}, {"member": "Ir", "r²SCAN": 36.8, "PBEsol": 37.0, "RPBE": 36.7, "LAK": 36.3}, {"member": "Pt", "r²SCAN": 32.9, "PBEsol": 33.2, "RPBE": 32.6, "LAK": 32.4}], "agreement": {"margin": 0.1, "PBEsol against r²SCAN": {"on_each_member's_sign": {"agree": 37, "disagree": 0}, "on_each_pair's_order": {"agree": 608, "disagree": 47, "too_close_to_tell": 11}, "mean_difference": 0.993, "mean_absolute_difference_as_percent_of_the_mean_size": 6.2, "mean_absolute_difference_in_changes_between_members_as_percent_of_their_mean_size": 15.6}, "RPBE against r²SCAN": {"on_each_member's_sign": {"agree": 37, "disagree": 0}, "on_each_pair's_order": {"agree": 633, "disagree": 25, "too_close_to_tell": 8}, "mean_difference": 0.581, "mean_absolute_difference_as_percent_of_the_mean_size": 3.7, "mean_absolute_difference_in_changes_between_members_as_percent_of_their_mean_size": 9.1}, "LAK against r²SCAN": {"on_each_member's_sign": {"agree": 33, "disagree": 0}, "on_each_pair's_order": {"agree": 518, "disagree": 5, "too_close_to_tell": 5}, "mean_difference": -0.346, "mean_absolute_difference_as_percent_of_the_mean_size": 2.3, "mean_absolute_difference_in_changes_between_members_as_percent_of_their_mean_size": 4.4}}}]}